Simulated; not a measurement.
{"formula": "Ba2Zn5Sn3", "space_group": "Ibam", "property": "relaxed structure and formation energy", "method": {"name": "r²SCAN", "program": "dft", "known_error": "On alloys and other crystals with few anions or none in our tests, it missed measured formation enthalpies by 0.05 eV per atom and volumes by 1.5% on average. Its competing phases and elements may have used any of our builds. Put on one zero, their energies agreed within 0.13 meV per atom in nine of ten, but about one magnetic run in fifty ended in another state."}, "notes": ["A learned potential took the relaxation's first steps, and DFT finished it. No distortion of lower symmetry was looked for, except any that an order of spins or orbitals brings, so the crystal may be unstable against one.", "The values with spin–orbit coupling rest on a further run, with no atom moved. All the others leave it out.", "The hull is built from a list of measured and predicted phases of these elements, in the same method. Most of those were relaxed by a learned potential and then loosely by DFT, which in a few left the potential's cell as it was.", "The states at the Fermi level are averaged over about 0.1 eV.", "A label such as Zn1 counts that element's sites, in the structure's order.", "The formation energy is relative to bcc Ba, hcp Zn and grey Sn.", "Our list of phases has no other structure of this formula, so none was compared.", "r²SCAN puts grey tin, the reference for Sn, about 0.1 eV per atom too far below white tin, the metal (against the real difference in Mehl et al., arXiv:2010.07168). So a metal's formation energy can be about 0.1 eV too high for each Sn atom, as our fit to measured intermetallics also finds, with a wide scatter. That changes its energy above the hull only where elemental Sn is a competing phase."], "values": {"formation_energy_eV_per_atom": -0.423, "energy_above_hull_meV_per_atom": 26, "cohesive_energy_eV_per_atom": 2.54, "band_gap_eV": 0.0, "states_at_fermi_level_per_eV_per_atom": 0.33, "unenhanced_sommerfeld_coefficient_mJ_per_K2_per_mol_of_atoms": 0.77, "density_g_per_cm3": 6.49, "volume_Å3_per_atom": 24.52, "magnetic_order": "none", "formation_energy_with_spin_orbit_eV_per_atom": -0.424, "band_gap_with_spin_orbit_eV": 0.0, "states_at_fermi_level_with_spin_orbit_per_eV_per_atom": 0.33, "dimensions_of_bonding": 3, "is_polar": false, "nearest_neighbours_Å": {"Zn–Zn": 2.63, "Zn–Sn": 2.74, "Ba–Zn": 3.48}, "neighbours": {"Ba": "10 Zn at 3.48 to 3.68 Å and 6 Sn at 3.55 to 3.69 Å [1 more Sn at 4.21 Å]", "Zn1": "4 Sn at 2.78 Å, 4 Zn (2 at 3.30 and 2 at 3.41 Å) and 4 Ba at 3.61 Å", "Zn2": "5 Zn (2 at 2.63, 2 at 3.30 and 1 at 3.41 Å), 3 Sn (2 at 2.77 and 1 at 3.18 Å) and 4 Ba (2 at 3.65 and 2 at 3.68 Å) [distorted cuboctahedron]", "Zn3": "2 Zn at 2.63 Å, 3 Sn (1 at 2.74 and 2 at 2.80 Å) and 4 Ba (1 at 3.48, 2 at 3.60 and 1 at 3.65 Å)", "Sn1": "6 Zn (4 at 2.80 and 2 at 3.18 Å), 2 Sn at 3.30 Å and 4 Ba at 3.69 Å [distorted cuboctahedron]", "Sn2": "5 Zn (1 at 2.74, 2 at 2.77 and 2 at 2.78 Å) and 4 Ba (1 at 3.55, 2 at 3.56 and 1 at 3.59 Å) [1 more Ba at 4.21 Å]"}, "lowest_mixture_of_other_formulas": [{"formula": "BaZn2Sn2", "space_group": "P4/nmm", "share_of_atoms": 0.45, "formation_energy_eV_per_atom": -0.467, "structure_is_from": "the Materials Project"}, {"formula": "BaZn13", "space_group": "Fm-3c", "share_of_atoms": 0.28, "formation_energy_eV_per_atom": -0.216, "structure_is_from": "the Materials Project"}, {"formula": "Ba3Zn2Sn4", "space_group": "C2/m", "share_of_atoms": 0.27, "formation_energy_eV_per_atom": -0.663, "structure_is_from": "OQMD"}], "energy_above_that_mixture_meV_per_atom": 26}, "structure": {"cell": {"a": 11.262, "b": 13.177, "c": 6.609}, "sites": [["Ba", "8j", 0.2454, 0.1236, 0], ["Zn", "4a", 0, 0, 0.25], ["Zn", "8g", 0, 0.2587, 0.25], ["Zn", "8j", 0.1284, 0.3683, 0], ["Sn", "4b", 0.5, 0, 0.25], ["Sn", "8j", 0.1281, 0.8701, 0]], "relaxed_in": "r²SCAN", "before_relaxation": {"source": "a calculated one from the Alexandria database", "space_group": "Ibam", "cell": {"a": 11.295, "b": 13.377, "c": 6.697}, "sites": [["Ba", "8j", 0.2456, 0.1239, 0], ["Zn", "4a", 0, 0, 0.25], ["Zn", "8g", 0, 0.2586, 0.25], ["Zn", "8j", 0.1289, 0.3674, 0], ["Sn", "4b", 0.5, 0, 0.25], ["Sn", "8j", 0.1272, 0.8704, 0]]}}, "notes_on_the_results": {"notes": ["The relaxed crystal is itself among the listed phases, one from Alexandria.", "No lower state came from starting with parallel spins."]}, "run_times": {"relaxation_and_ground_state": ["The learned potential PET-MAD, first guess at the structure, which DFT may not use (20 atoms): 18 s on 4 vCPUs (AMD EPYC).", "r²SCAN single point, 2 runs (20 atoms): 26 s (80 k-points, light settings) and 41 s (24 k-points, spin-polarised) on 4 vCPUs (Intel Xeon).", "r²SCAN single point, 3 runs (20 atoms): from 9 s (80 k-points, spin-polarised, light settings) to 13 s (256 k-points) on 16 vCPUs (AMD EPYC), summing to 34 s.", "r²SCAN relaxation, 2 runs (20 atoms, 4 steps): 11 s (96 k-points) and 19 s (256 k-points) on 16 vCPUs (AMD EPYC).", "r²SCAN single point with band energies (20 atoms, 96 k-points, bands at 108 k-points): 56 s on 16 vCPUs (Intel Xeon).", "r²SCAN single point with density of states (20 atoms, 45 k-points, 360-point k-mesh for the density of states): 21 s on 16 vCPUs (AMD EPYC).", "r²SCAN+SOC single point with density of states (20 atoms, 45 k-points, 360-point k-mesh for the density of states): 55 s on 16 vCPUs (Intel Xeon).", "Together these used 58 vCPU-minutes."]}}